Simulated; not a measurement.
{"formula": "Ca2Mg4Zn", "space_group": "R-3m", "property": "Bader charges", "method": {"name": "r²SCAN, with Bader's analysis of the density", "program": "our DFT code", "known_error": "In our tests on over 100 crystals, our DFT code's and VASP's mean charges of an element differed by 0.01 e in the median, and by about 0.3 e at most, in perchlorates, where our DFT code's match a calculation with all the electrons."}, "notes": ["Sites are numbered by element in the order of the structure's list, and are given only where an element's atoms differ by 0.05 e or more.", "A Bader charge is not an oxidation state: in a salt it's usually smaller, and in an alloy it also counts how the atoms share the space.", "Our own script averages the atoms' charges, and gives any maximum of the density on a bond between two like atoms of a non-metal or metalloid to those atoms.", "Electrons between the atoms, as in an electride, count as an atom's unless the density has a maximum there."], "values": {"mean_charges_e": {"Ca": 1.22, "Mg": -0.15, "Zn": -1.86}, "charges_of_unlike_sites_e": {"Mg1": 0.44, "Mg2": -0.73}, "mean_basin_volumes_Å3": {"Ca": 16.5, "Mg": 26.3, "Zn": 39.2}}, "structure": {"cell": {"a": 5.25, "c": 22.278}, "sites": [["Ca", "6c", 0, 0, 0.2864], ["Mg", "6c", 0, 0, 0.1319], ["Mg", "6c", 0, 0, 0.4356], ["Zn", "3a", 0, 0, 0]], "relaxed_in": "r²SCAN", "starting_structure": "a calculated one from the Alexandria database"}, "ground_state": {"method": "r²SCAN", "program": "our DFT code", "energy_above_hull_meV_per_atom": 98, "magnetic_order": "none"}, "run_times": {"this_property": ["Our DFT code, r²SCAN single point with Bader charges (7 atoms, 675 k-points): 24 s on 4 vCPUs (Intel Xeon)."]}}